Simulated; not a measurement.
{"material": "amorphous Al₆₂Si₂₈Zr₁₀ oxide", "nominal_atomic_percent": {"Al": 23.05, "O": 62.83, "Si": 10.41, "Zr": 3.72}, "how_its_cells_were_made": "The learned potential PET-MAD-S 1.6 cooled 6 melts of about 100 atoms (starting temperature 3400 to 4200 K) at 75 to 93 K/ps, with its pressure corrected to DFT's, to 45% of their starting temperature, and then to 300 K in a few ps. VASP, in r²SCAN+rVV10 without spin, then relaxed each glass's atoms and volume at 0 K. Springs kept the hot anions from pairing. So fast a quench leaves more disorder than a real glass has, and the composition may really crystallise or unmix.", "cell": "Number 3 of 6. One cell's values scatter about the glass's.", "atoms_in_the_cell": {"Al": 22, "O": 61, "Si": 10, "Zr": 4}, "structure": {"method": "A learned potential's quench, last relaxed in r²SCAN+rVV10 by our DFT code.", "cubic_cell_side_angstrom": 10.314, "positions_angstrom": {"Al": [[4.2, 5.45, 2.47], [5.03, 8.03, 3.58], [10.0, 4.73, 3.82], [8.04, 2.19, 3.19], [5.51, 0.78, 4.39], [8.93, 5.73, 6.44], [10.11, 8.69, 7.1], [4.62, 1.74, 10.22], [8.48, 9.82, 4.65], [5.22, 9.23, 0.23], [4.14, 9.84, 7.79], [0.2, 7.79, 4.54], [2.47, 4.89, 5.28], [3.44, 5.68, 7.65], [1.43, 9.12, 9.4], [6.24, 3.81, 1.41], [6.54, 6.73, 0.94], [3.26, 7.38, 0.04], [6.28, 4.86, 7.15], [5.13, 3.5, 4.2], [6.38, 7.27, 8.38], [8.76, 4.78, 0.98]], "O": [[10.19, 4.72, 2.11], [8.73, 8.11, 4.17], [9.22, 2.91, 4.38], [5.17, 9.72, 3.48], [5.74, 4.55, 2.93], [2.64, 6.46, 6.27], [6.27, 3.38, 8.09], [8.53, 5.57, 4.62], [7.83, 6.59, 2.25], [9.16, 8.92, 0.9], [5.66, 4.04, 5.79], [6.33, 7.21, 4.51], [8.63, 9.45, 6.5], [6.34, 2.18, 3.63], [0.89, 4.09, 5.07], [5.2, 7.49, 9.98], [0.59, 1.79, 6.3], [3.95, 8.89, 6.33], [2.97, 1.04, 7.44], [6.69, 9.59, 0.97], [2.31, 0.05, 3.0], [4.41, 4.33, 0.96], [10.15, 10.31, 4.47], [7.0, 5.08, 0.39], [9.67, 6.33, 0.37], [6.19, 2.36, 0.32], [3.71, 8.99, 1.13], [1.39, 8.61, 5.58], [1.5, 7.8, 0.26], [5.13, 6.08, 7.73], [3.82, 1.35, 1.37], [6.99, 0.24, 5.32], [10.0, 8.22, 8.83], [3.52, 4.58, 3.94], [1.71, 0.18, 0.29], [5.21, 6.96, 2.14], [0.74, 6.25, 3.89], [8.15, 0.37, 2.84], [7.83, 1.01, 7.96], [9.26, 3.57, 10.0], [1.86, 3.6, 0.55], [6.37, 8.88, 7.72], [4.32, 2.02, 5.0], [0.89, 9.95, 7.85], [3.44, 7.54, 4.13], [8.66, 1.08, 0.29], [0.6, 8.54, 2.85], [7.56, 7.43, 9.77], [9.3, 4.02, 6.8], [4.77, 0.18, 9.42], [7.54, 6.07, 7.41], [3.11, 4.12, 6.8], [0.84, 2.02, 8.83], [2.84, 6.23, 1.57], [3.07, 8.57, 8.82], [3.01, 5.59, 9.36], [7.97, 3.42, 1.98], [5.47, 0.72, 7.08], [9.97, 7.09, 6.3], [0.22, 1.19, 2.19], [3.82, 2.97, 9.2]], "Si": [[10.11, 3.06, 5.77], [8.16, 10.17, 1.25], [1.36, 1.17, 7.59], [2.89, 0.06, 1.49], [7.08, 10.21, 7.01], [0.69, 10.22, 3.1], [3.2, 4.15, 10.19], [9.12, 7.73, 10.09], [2.89, 7.99, 5.57], [7.71, 6.83, 3.85]], "Zr": [[4.55, 2.52, 6.98], [0.91, 6.66, 1.82], [7.72, 2.45, 9.26], [0.42, 2.21, 0.43]]}}, "density": {"method": "The volume that VASP's r²SCAN+rVV10 gave after the learned potential's quench.", "known_error": "It was 4% from the measured density (root mean square) in 45 oxide glasses and dense films.", "g_per_cm3": 3.35}, "thermal_conductivity": {"method": "Calculated by the harmonic theory of Allen and Feldman, in r²SCAN+rVV10 without spin, by our plane-wave PAW DFT code. That relaxed the cell's atoms again at its volume, to 0.003 eV/Å, and found its force constants by perturbation theory, at 500 eV and Γ. They were interpolated to 4×4×4 wavevectors, with the long-ranged forces of the Born charges. A mode's diffusivity sums its couplings to the others by the heat flux, and we gave that sum's delta function a Gaussian's standard deviation of 1.6 meV, which is four spacings of the lower half of the modes. The modes have Bose–Einstein statistics, and the structure is frozen at every temperature. Anharmonicity, the long free paths of sound waves, any electrons' heat and a film's interfaces are left out.", "known_error": "It usually reads low, and it failed its check on films. For about 55 bulk oxide glasses at room temperature, it gave a median 0.8 of the measured value, and 0.65 to 1.1 for eight in ten. About a quarter of those were measured as diffusivities, which we multiplied by our own heat capacities. For 19 oxide and nitride films the median was 0.8 too, but that range was 0.5 to 1.6, and it predicted the changes between one laboratory's films no better than assuming none. In–Zn and In–Ga–Zn oxides read 0.45 to 0.75, and no oxide of Hf or Zr could be checked. Other temperatures are nearly unchecked, and the cold values can be much lower still, as Si₃N₄'s was at 100 K.", "at_300_k_w_per_m_k": 1.2, "along_x_y_and_z_at_300_k_w_per_m_k": [1.17, 1.25, 1.18], "by_temperature_w_per_m_k": {"100 K": 0.489, "150 K": 0.746, "200 K": 0.943, "250 K": 1.09, "300 K": 1.2, "400 K": 1.34, "500 K": 1.42, "600 K": 1.47}}, "dielectric_response": {"method": "Perturbation theory in r²SCAN+rVV10 by our DFT code, on a shifted 2×2×2 mesh, with the ions' part from the harmonic modes at Γ. One soft mode can dominate that part in a cell.", "known_error": "These weren't themselves checked against measurements. In 356 oxide cells both constants were a median 2% above those of a method in VASP, whose static constant erred by about 25% against measured oxides. That one was 1.6 to 1.8 times too high for five of nine films with much La or Zr, and only 0.4 to 0.6 of the four highest measured constants, those of Nb₂O₅, SrTa₂O₆, LaLuO₃ and a bismuth borate.", "electronic_dielectric_constant": 2.93, "static_dielectric_constant": 8.6, "mean_born_charges_e": {"Al": 2.85, "O": -1.88, "Si": 3.37, "Zr": 4.6}}, "run_times": ["r²SCAN+rVV10 relaxation, perturbation theory with a field and Allen–Feldman sums in our DFT code (97 atoms): 397 s on 16 vCPUs (AMD EPYC)."]}